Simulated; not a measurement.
{"material": "amorphous Si₉₁B₉ oxynitride with 85% N", "family": "silicate glasses and oxynitrides", "design": {"base": "Si", "second": "B", "second_percent": 9, "third": null, "third_percent": 0, "fourth": null, "fourth_percent": 0, "nitrogen": 85}, "nominal_atomic_percent": {"B": 3.79, "N": 49.16, "O": 8.68, "Si": 38.37}, "method": "One cell of this glass, which learned potentials quenched from the melt and DFT then relaxed. One cell's values scatter about the glass's. Springs kept the hot anions from pairing. So fast a quench leaves more disorder than a real glass has, and the composition may really crystallise or unmix. VASP then calculated the cells in r²SCAN+rVV10 at one k-point, without spin. A cell counts as relaxed if no force is over 0.15 eV/Å. A learned potential proposes how the ions follow a strain or a field, and directions in which it slides are pinned. That can leave one cell's modulus a fifth too high. The moduli are Voigt's averages, an upper bound. Neighbours are counted within 1.32 times the cation's usual distance to its three nearest anions, and their means are over the cations. The mean bond length averages each kind of bond's median. The formation energy is from the elements' crystals and molecules, whose runs had their own cutoff and k-meshes, with no correction. The electrons' responses are plain r²SCAN's. The spectrum is of independent electrons on a finer mesh, with the empty bands raised by HSE06's shift. Tauc's line is fitted where α is 30,000 to 200,000 per cm, and no gap is given where it ends well below the cells' lowest transitions. The index is at 633 nm, from ε∞ in a finite field, with that spectrum's dispersion.", "check_against_measurements": {"summary": "Against measurements on dense films and bulk glasses of oxides and oxynitrides, this method's mean error, and its root-mean-square error in a change, were: density 1% low and 5% (45 cases); Young's modulus 18% low and 21% (29 cases); index 1% high and 3% (34 cases); dielectric constant κ 3% low and 37% (76 cases); Tauc gap 13% low and 23% (31 cases, and 1 with no value). Over amorphous materials of all sorts, they were 1% high and 2% for 50 bond lengths, and 1% high and 13% for 53 coordination numbers. No formation energy or thermal conductivity was compared.", "properties": {"density": {"bar": "met", "least_change_taken_as_resolved": "12%"}, "Young's modulus": {"bar": "missed, with an error in a change of 21% (23% among films), against a bar of 11% and 64% for predicting no change", "least_change_taken_as_resolved": "26%"}, "refractive index": {"bar": "missed, with an error in a change of 4.1% among films, against a bar of 3.5% and 19% for predicting no change", "least_change_taken_as_resolved": "7%"}, "dielectric constant κ": {"bar": "missed, with an error in a change of 37% (45% among films), against a bar of 15% and 90% for predicting no change", "least_change_taken_as_resolved": "45%"}, "Tauc gap": {"bar": "missed, with an error in a change of 23%, against a bar of 9% and 39% for predicting no change", "least_change_taken_as_resolved": "26%"}, "mean bond length": {"bar": "missed, with an error in a change of 2.7% among films, against a bar of 2% and 22% for predicting no change", "least_change_taken_as_resolved": "4%"}, "mean coordination number": {"bar": "missed, with an error in a change of 13% (15% among films), against a bar of 10% and 69% for predicting no change", "least_change_taken_as_resolved": "17%"}}}, "caution": "Some of these results are doubtful; see the notes after them.", "atoms_in_the_cell": {"B": 4, "N": 48, "O": 8, "Si": 37}, "density_g_per_cm3": 3.029, "youngs_modulus_gpa": 232.163, "mean_coordination": 3.951, "mean_bond_length_angstrom": 1.716, "formation_energy_ev_per_atom": -1.272, "bulk_modulus_gpa": 147.847, "shear_modulus_gpa": 93.744, "failures": [], "structure_from_the_learned_potential": {"cubic_cell_side_angstrom": 10.125, "positions_angstrom": {"B": [[1.523, 0.35, 2.782], [2.61, 6.689, 4.633], [8.627, 8.425, 6.121], [9.814, 8.798, 3.028]], "N": [[8.991, 7.184, 6.839], [2.123, 5.708, 5.61], [2.545, 0.442, 3.815], [8.521, 1.54, 7.556], [9.914, 5.008, 0.823], [2.701, 8.119, 4.867], [1.755, 3.355, 1.602], [3.104, 6.025, 3.396], [5.216, 1.08, 8.25], [5.126, 4.79, 5.031], [2.898, 1.853, 9.424], [3.232, 9.078, 9.464], [4.727, 3.912, 9.899], [3.933, 3.415, 7.336], [5.105, 9.318, 3.852], [9.025, 1.937, 4.726], [7.014, 5.039, 0.993], [4.418, 1.649, 5.458], [5.22, 4.297, 2.624], [6.275, 5.866, 7.172], [6.61, 6.512, 3.218], [1.437, 3.146, 6.164], [2.943, 3.303, 4.116], [4.788, 6.526, 0.896], [1.176, 5.191, 8.28], [3.845, 6.165, 8.149], [3.065, 8.368, 2.147], [2.535, 5.857, 0.539], [2.06, 0.529, 1.414], [7.648, 8.359, 5.022], [0.695, 10.036, 8.88], [0.607, 7.416, 9.593], [5.023, 10.058, 0.773], [6.485, 3.096, 6.894], [2.479, 0.646, 6.907], [8.998, 4.181, 6.836], [9.195, 9.617, 6.595], [1.872, 7.92, 7.366], [9.181, 2.443, 1.869], [6.557, 2.227, 1.016], [9.403, 7.571, 3.111], [5.91, 8.296, 8.726], [8.206, 6.356, 9.152], [0.178, 4.191, 3.795], [0.066, 0.006, 2.979], [7.304, 0.421, 2.979], [8.236, 3.466, 9.4], [8.059, 5.536, 4.931]], "O": [[7.452, 3.588, 3.731], [6.813, 0.586, 5.727], [0.672, 2.483, 8.466], [4.425, 8.475, 6.766], [7.152, 7.828, 1.023], [4.671, 1.692, 2.655], [8.525, 0.762, 9.936], [8.543, 8.738, 8.943]], "Si": [[8.174, 2.187, 0.463], [4.016, 4.58, 3.732], [8.369, 4.993, 0.045], [1.666, 8.608, 8.923], [6.622, 9.599, 4.326], [1.689, 1.155, 8.358], [5.154, 7.208, 7.601], [0.565, 3.779, 7.484], [4.008, 5.533, 9.807], [2.251, 6.198, 7.306], [8.551, 0.932, 5.999], [8.053, 7.035, 3.965], [2.848, 8.947, 6.409], [8.807, 3.808, 4.661], [7.96, 3.087, 7.775], [6.337, 6.503, 1.577], [3.355, 9.561, 0.977], [2.198, 2.072, 0.805], [1.594, 4.155, 4.801], [1.015, 5.763, 9.99], [3.697, 1.722, 3.922], [4.923, 9.71, 9.182], [5.928, 0.909, 1.926], [5.331, 4.394, 6.659], [8.002, 5.789, 6.617], [3.01, 2.279, 6.319], [4.315, 2.604, 8.817], [7.29, 7.812, 9.564], [9.43, 7.333, 8.485], [3.321, 6.716, 1.824], [6.44, 4.894, 3.871], [3.505, 9.042, 3.688], [9.136, 0.179, 8.462], [8.87, 1.253, 3.113], [0.216, 3.77, 2.049], [5.692, 1.54, 6.595], [5.836, 3.782, 1.14]]}}, "structure_relaxed_by_dft": {"cubic_cell_side_angstrom": 10.106, "positions_angstrom": {"B": [[1.531, 0.334, 2.775], [2.588, 6.678, 4.634], [8.656, 8.401, 6.087], [9.813, 8.746, 3.019]], "N": [[9.002, 7.159, 6.804], [2.099, 5.707, 5.61], [2.55, 0.411, 3.804], [8.504, 1.533, 7.537], [9.9, 4.985, 0.828], [2.683, 8.101, 4.865], [1.8, 3.336, 1.688], [3.076, 5.989, 3.404], [5.199, 1.078, 8.231], [5.112, 4.792, 5.025], [2.89, 1.867, 9.41], [3.231, 9.069, 9.449], [4.72, 3.911, 9.861], [3.925, 3.434, 7.299], [5.098, 9.304, 3.836], [9.011, 1.938, 4.702], [6.986, 5.036, 0.982], [4.44, 1.617, 5.452], [5.177, 4.29, 2.618], [6.25, 5.864, 7.162], [6.608, 6.506, 3.195], [1.389, 3.181, 6.186], [2.941, 3.243, 4.251], [4.771, 6.521, 0.897], [1.131, 5.223, 8.274], [3.815, 6.173, 8.143], [3.039, 8.336, 2.144], [2.527, 5.818, 0.549], [2.062, 0.528, 1.418], [7.658, 8.34, 4.997], [0.702, 10.04, 8.87], [0.61, 7.423, 9.607], [5.022, 10.027, 0.771], [6.47, 3.082, 6.876], [2.448, 0.683, 6.854], [8.966, 4.185, 6.841], [9.213, 9.597, 6.563], [1.835, 7.925, 7.355], [9.19, 2.425, 1.852], [6.548, 2.229, 1.014], [9.413, 7.511, 3.099], [5.905, 8.277, 8.697], [8.215, 6.338, 9.117], [0.166, 4.194, 3.782], [0.076, 10.083, 2.976], [7.294, 0.417, 2.965], [8.23, 3.458, 9.384], [8.023, 5.512, 4.926]], "O": [[7.416, 3.587, 3.701], [6.823, 0.569, 5.714], [0.666, 2.504, 8.484], [4.383, 8.472, 6.767], [7.16, 7.82, 0.995], [4.666, 1.697, 2.631], [8.474, 0.745, 9.91], [8.541, 8.717, 8.889]], "Si": [[8.163, 2.18, 0.461], [3.991, 4.541, 3.756], [8.355, 4.983, 0.052], [1.657, 8.609, 8.921], [6.625, 9.568, 4.309], [1.686, 1.182, 8.328], [5.128, 7.201, 7.581], [0.528, 3.794, 7.498], [3.997, 5.526, 9.785], [2.23, 6.21, 7.3], [8.568, 0.927, 5.981], [8.052, 7.007, 3.954], [2.802, 8.97, 6.394], [8.775, 3.796, 4.633], [7.934, 3.078, 7.763], [6.328, 6.51, 1.56], [3.356, 9.538, 0.981], [2.209, 2.075, 0.823], [1.55, 4.17, 4.817], [1.004, 5.769, 9.989], [3.727, 1.651, 3.923], [4.915, 9.688, 9.157], [5.925, 0.901, 1.912], [5.322, 4.384, 6.645], [7.984, 5.779, 6.62], [2.995, 2.357, 6.216], [4.297, 2.604, 8.778], [7.296, 7.796, 9.513], [9.453, 7.308, 8.446], [3.306, 6.682, 1.828], [6.41, 4.9, 3.858], [3.499, 8.998, 3.683], [9.131, 0.182, 8.446], [8.87, 1.23, 3.094], [0.235, 3.756, 2.047], [5.691, 1.518, 6.585], [5.81, 3.776, 1.134]]}}, "notes_on_the_results": {"known_limit": "Over the 6 cells of amorphous Si₉₁B₉ oxynitride with 85% N, 2 of the 23 B atoms have only two neighbours. The learned potential's fast quench often leaves such atoms, so boron's coordination here, and the properties that depend on it, needn't be a real glass's."}, "run_times": ["melt and quench on the learned potential PET-MAD-S 1.6 (with VASP's single points, to correct its pressure), 6 runs (97 to 102 atoms): 2,732 to 5,908 s each on 4 vCPUs (AMD EPYC, Intel Xeon).", "r²SCAN+rVV10 relaxation in VASP, 6 runs (97 to 102 atoms): 155 to 363 s each on 16 vCPUs (AMD EPYC, Intel Xeon).", "r²SCAN response to a field in VASP, 4 runs (97 to 102 atoms): 410 to 939 s each on 16 vCPUs (AMD EPYC, Intel Xeon).", "r²SCAN+rVV10 force constants in VASP, 4 runs (97 to 102 atoms): 540 to 729 s each on 16 vCPUs (AMD EPYC, Intel Xeon).", "r²SCAN+rVV10 elastic constants in VASP, 6 runs (97 to 102 atoms): 728 to 966 s each on 16 vCPUs (AMD EPYC).", "HSE06 levels in VASP, 4 runs (97 to 102 atoms): 94 to 132 s each on 16 vCPUs (AMD EPYC, Intel Xeon).", "r²SCAN optical spectrum in VASP, 4 runs (97 to 102 atoms): 319 to 517 s each on 16 vCPUs (AMD EPYC, Intel Xeon)."]}